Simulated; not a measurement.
{"material": "amorphous As₄₅S₃₄Se₂₁", "family": "selector and phase-change alloys", "design": {"base": "As", "second": "Se", "second_percent": 21, "third": "S", "third_percent": 34, "fourth": null, "fourth_percent": 0}, "nominal_atomic_percent": {"As": 45.0, "S": 34.0, "Se": 21.0}, "method": "One cell of this glass, which learned potentials quenched from the melt and DFT then relaxed. One cell's values scatter about the glass's. The melts were cooled under a load, which was chosen to bring six trial glasses near their measured densities. So fast a quench leaves more disorder than a real glass has, and the composition may really crystallise or unmix. VASP then calculated the cells in r²SCAN+rVV10 at one k-point, without spin. A learned potential proposes how the ions follow a strain or a field, and directions in which it slides are pinned. That can leave one cell's modulus a fifth too high. The moduli are Voigt's averages, an upper bound. Neighbours are counted within 0.4 Å of the sum of their covalent radii but not across four-membered rings, and their means are over the atoms. The mean bond length averages each kind of bond's median. The formation energy is from the elements' crystals and molecules, with no correction. The electrons' responses are plain r²SCAN's. The spectrum is of independent electrons on a finer mesh, with the empty bands raised by HSE06's shift. Tauc's line is fitted where α is 100,000 to 400,000 per cm. The index is at 1550 nm, from that spectrum alone. The index leaves out the defects' absorption, below the Tauc gap or under 0.25 eV in r²SCAN. A nearly gapless cell's index can be a fifth from the others'.", "check_against_measurements": {"summary": "Against measurements on chalcogenide films and glasses, this method's mean error, and its root-mean-square error in a change, were: density 3% low and 4% (32 cases, and 1 with no value); Young's modulus 14% low and 20% (32 cases); index 7% high and 11% (18 cases); dielectric constant κ 4% high and 24% (8 cases, and 2 with no value); Tauc gap 22% low and 29% (27 cases). Over amorphous materials of all sorts, they were 1% high and 2% for 50 bond lengths, and 1% high and 13% for 53 coordination numbers. Between like materials the Tauc gap did no better than predicting no change. There were too few cases to judge dielectric constant κ. No formation energy or thermal conductivity was compared.", "properties": {"density": {"bar": "met", "least_change_taken_as_resolved": "10%"}, "Young's modulus": {"bar": "missed, with an error in a change of 20%, against a bar of 13% and 44% for predicting no change", "least_change_taken_as_resolved": "22%"}, "refractive index": {"bar": "missed, with an error in a change of 11%, against a bar of 3.5% and 22% for predicting no change", "least_change_taken_as_resolved": "13%"}, "mean bond length": {"bar": "missed, with an error in a change of 2.7% among films, against a bar of 2% and 22% for predicting no change", "least_change_taken_as_resolved": "4%"}, "mean coordination number": {"bar": "missed, with an error in a change of 13% (15% among films), against a bar of 10% and 69% for predicting no change", "least_change_taken_as_resolved": "17%"}}, "failed": {"Tauc gap, between like materials": "an error in a change of 29%, against a bar of 9% and 24% for predicting no change"}}, "atoms_in_the_cell": {"As": 46, "S": 35, "Se": 21}, "density_g_per_cm3": 3.597, "youngs_modulus_gpa": 13.156, "mean_coordination": 2.451, "mean_bond_length_angstrom": 2.35, "formation_energy_ev_per_atom": -0.048, "bulk_modulus_gpa": 11.068, "shear_modulus_gpa": 5.053, "failures": [], "structure_from_the_learned_potential": {"cubic_cell_side_angstrom": 14.172, "positions_angstrom": {"As": [[7.687, 7.225, 10.761], [0.7, 4.157, 11.202], [13.988, 1.273, 6.532], [2.91, 12.503, 9.546], [12.314, 8.574, 6.284], [5.713, 7.954, 4.016], [6.07, 2.225, 7.593], [8.605, 2.055, 0.676], [4.449, 5.44, 7.52], [7.634, 9.972, 8.713], [6.031, 8.841, 0.994], [4.57, 13.271, 7.814], [4.52, 8.174, 9.447], [8.623, 3.613, 11.127], [11.737, 1.573, 3.481], [1.704, 5.352, 5.409], [5.151, 0.857, 12.333], [10.239, 10.073, 3.926], [2.558, 12.798, 2.675], [6.02, 11.725, 3.496], [3.629, 4.012, 4.413], [1.448, 9.376, 10.19], [10.918, 5.729, 9.201], [2.571, 4.127, 12.905], [2.148, 6.989, 2.791], [11.443, 4.896, 2.54], [10.428, 3.298, 4.802], [9.296, 10.117, 10.647], [1.946, 11.244, 13.32], [11.272, 12.49, 12.394], [2.076, 1.147, 0.406], [10.173, 10.721, 0.536], [5.356, 0.071, 0.481], [11.282, 0.447, 9.445], [13.988, 13.618, 10.648], [13.449, 5.761, 0.112], [0.118, 12.82, 2.118], [8.012, 12.779, 4.619], [11.662, 1.699, 7.334], [6.481, 13.138, 9.484], [1.964, 13.088, 5.857], [8.776, 1.659, 5.689], [1.439, 7.71, 12.731], [9.359, 7.252, 6.276], [0.371, 6.622, 8.384], [6.585, 3.499, 0.383]], "S": [[9.388, 5.379, 7.532], [10.484, 8.662, 7.666], [0.6, 5.421, 3.443], [2.712, 6.21, 13.834], [4.347, 9.008, 2.516], [2.498, 7.434, 5.035], [5.426, 4.765, 5.622], [7.825, 12.079, 7.993], [1.274, 3.255, 0.362], [10.466, 0.193, 6.155], [12.964, 1.476, 10.56], [12.477, 12.7, 9.192], [10.625, 3.631, 9.968], [11.506, 9.763, 2.069], [5.596, 10.134, 9.723], [13.127, 5.28, 12.087], [1.466, 0.014, 9.172], [5.893, 2.982, 12.478], [1.797, 5.682, 9.896], [9.793, 12.219, 3.352], [7.933, 0.726, 3.813], [12.859, 5.141, 8.077], [3.027, 9.271, 13.32], [11.223, 7.069, 4.953], [9.317, 4.435, 3.177], [12.095, 10.501, 5.186], [2.816, 0.273, 4.223], [8.058, 8.971, 12.157], [13.92, 7.968, 0.052], [0.417, 10.778, 11.628], [4.065, 1.272, 8.034], [5.633, 7.383, 7.626], [10.876, 12.912, 0.402], [13.892, 13.342, 5.752], [7.29, 7.574, 2.392]], "Se": [[11.106, 6.161, 0.535], [5.689, 4.078, 9.094], [12.018, 2.808, 1.466], [2.071, 11.173, 4.397], [5.107, 2.126, 1.641], [3.974, 5.402, 2.528], [6.526, 9.989, 5.102], [14.135, 0.03, 0.142], [11.709, 10.189, 12.905], [2.724, 0.971, 12.257], [8.713, 5.724, 12.312], [5.374, 6.816, 11.256], [7.711, 14.036, 0.246], [9.877, 2.494, 12.858], [13.476, 8.39, 9.681], [8.945, 12.283, 11.57], [7.48, 1.112, 9.246], [6.924, 11.054, 1.363], [13.8, 2.425, 4.445], [1.884, 10.758, 8.224], [0.653, 10.693, 1.098]]}}, "structure_relaxed_by_dft": {"cubic_cell_side_angstrom": 14.218, "positions_angstrom": {"As": [[7.683, 7.232, 10.821], [0.659, 4.282, 11.154], [14.048, 1.258, 6.654], [2.946, 12.397, 9.616], [12.28, 8.555, 6.316], [5.792, 8.064, 4.071], [5.98, 2.167, 7.706], [8.573, 2.16, 0.641], [4.554, 5.502, 7.482], [7.655, 9.958, 8.825], [6.036, 8.863, 1.009], [4.61, 13.309, 7.954], [4.554, 8.166, 9.429], [8.715, 3.605, 11.079], [11.891, 1.628, 3.596], [1.758, 5.329, 5.366], [5.162, 0.768, 12.314], [10.209, 10.136, 4.008], [2.478, 12.849, 2.612], [5.965, 11.795, 3.408], [3.793, 4.032, 4.376], [1.439, 9.331, 10.178], [11.017, 5.73, 9.221], [2.513, 4.133, 12.883], [2.219, 7.003, 2.775], [11.472, 4.92, 2.557], [10.523, 3.353, 4.892], [9.324, 10.14, 10.78], [1.941, 11.269, 13.316], [11.288, 12.625, 12.494], [2.039, 1.142, 0.323], [10.216, 10.839, 0.589], [5.354, 0.095, 0.449], [11.326, 0.498, 9.542], [14.033, 13.58, 10.682], [13.459, 5.818, 0.115], [0.037, 12.872, 2.052], [7.935, 12.92, 4.562], [11.688, 1.685, 7.392], [6.613, 13.127, 9.524], [1.927, 13.07, 5.832], [8.841, 1.664, 5.718], [1.391, 7.742, 12.791], [9.291, 7.244, 6.384], [0.373, 6.667, 8.328], [6.527, 3.551, 0.206]], "S": [[9.441, 5.338, 7.616], [10.468, 8.631, 7.753], [0.711, 5.376, 3.383], [2.673, 6.189, 13.846], [4.377, 9.055, 2.579], [2.554, 7.423, 4.998], [5.569, 4.782, 5.627], [7.853, 12.012, 7.976], [1.128, 3.218, 0.208], [10.503, 0.163, 6.227], [13.112, 1.443, 10.586], [12.417, 12.72, 9.304], [10.802, 3.647, 10.07], [11.51, 9.864, 2.155], [5.618, 10.141, 9.823], [13.172, 5.408, 12.092], [1.474, 14.046, 9.18], [5.906, 2.903, 12.364], [1.802, 5.813, 9.902], [9.769, 12.283, 3.405], [8.097, 0.814, 3.742], [12.922, 5.174, 8.032], [3.016, 9.287, 13.328], [11.087, 7.142, 4.962], [9.362, 4.432, 3.242], [12.069, 10.536, 5.296], [2.809, 0.218, 4.235], [8.076, 8.946, 12.26], [13.981, 8.02, 0.135], [0.407, 10.746, 11.616], [4.077, 1.224, 8.458], [5.807, 7.407, 7.707], [10.931, 13.036, 0.467], [13.892, 13.429, 5.747], [7.382, 7.732, 2.454]], "Se": [[11.12, 6.204, 0.547], [5.688, 4.106, 9.121], [12.077, 2.785, 1.543], [1.894, 11.2, 4.288], [5.04, 2.208, 1.493], [4.12, 5.434, 2.516], [6.561, 10.151, 5.088], [14.194, 14.173, 0.009], [11.802, 10.33, 13.019], [2.732, 0.955, 12.229], [8.744, 5.698, 12.309], [5.361, 6.82, 11.279], [7.717, 14.141, 0.291], [9.91, 2.534, 12.904], [13.492, 8.44, 9.592], [8.925, 12.281, 11.729], [7.577, 1.066, 9.23], [6.886, 11.109, 1.277], [13.904, 2.536, 4.642], [1.973, 10.691, 8.206], [0.748, 10.735, 1.132]]}}, "run_times": ["melt and quench on a learned NEP in LAMMPS, and an anneal on PET-MAD-S 1.6, 6 runs (98 to 102 atoms): 1,159 to 1,273 s each on 4 vCPUs (AMD EPYC).", "r²SCAN+rVV10 relaxation in VASP, 6 runs (98 to 102 atoms): 500 to 2,046 s each on 16 vCPUs (AMD EPYC).", "r²SCAN response to a field in VASP, 4 runs (98 to 102 atoms): 1,562 to 3,078 s each on 16 vCPUs (AMD EPYC).", "r²SCAN+rVV10 force constants in VASP, 4 runs (98 to 102 atoms): 478 to 839 s each on 16 vCPUs (AMD EPYC, Intel Xeon).", "r²SCAN+rVV10 elastic constants in VASP, 6 runs (98 to 102 atoms): 805 to 995 s each on 16 vCPUs (AMD EPYC).", "HSE06 levels in VASP, 4 runs (98 to 102 atoms): 187 to 230 s each on 16 vCPUs (AMD EPYC).", "r²SCAN optical spectrum in VASP, 4 runs (98 to 102 atoms): 520 to 703 s each on 16 vCPUs (AMD EPYC)."]}